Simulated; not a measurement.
{"formula": "Pd8Se2S", "space_group": "C2/m", "property": "Bader charges", "method": {"name": "r²SCAN, with Bader's analysis of the density", "program": "our DFT code", "known_error": "In our tests on over 100 crystals, our DFT code's and VASP's mean charges of an element differed by 0.01 e in the median, and by about 0.3 e at most, in perchlorates, where our DFT code's match a calculation with all the electrons."}, "notes": ["A Bader charge is not an oxidation state: in a salt it's usually smaller, and in an alloy it also counts how the atoms share the space.", "Our own script averages the atoms' charges, and gives any maximum of the density on a bond between two like atoms of a non-metal or metalloid to those atoms.", "Electrons between the atoms, as in an electride, count as an atom's unless the density has a maximum there."], "values": {"mean_charges_e": {"Pd": 0.07, "Se": -0.11, "S": -0.35}, "mean_basin_volumes_Å3": {"Pd": 15.9, "Se": 16.1, "S": 14.2}}, "structure": {"cell": {"a": 14.191, "b": 4.177, "c": 6.378, "beta": 113.49}, "sites": [["Pd", "4i", 0.0824, 0, 0.4278], ["Pd", "4i", 0.1749, 0, 0.974], ["Pd", "4i", 0.3035, 0, 0.6925], ["Pd", "4i", 0.4641, 0, 0.1692], ["Se", "4i", 0.3321, 0, 0.335], ["S", "2a", 0, 0, 0]], "relaxed_in": "r²SCAN", "starting_structure": "a calculated one from the Alexandria database"}, "ground_state": {"method": "r²SCAN", "program": "our DFT code", "energy_above_hull_meV_per_atom": 114, "magnetic_order": "none"}, "run_times": {"this_property": ["Our DFT code, r²SCAN single point with Bader charges (11 atoms, 512 k-points): 39 s on 16 vCPUs (Intel Xeon)."]}}